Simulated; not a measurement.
{"guest": "H", "face": "Ru(10-10)", "about": "H on the face and between the atoms under it. That bears on whether it gathers at the face of a growing film of Ru, or is buried in it.", "coverage": "7 H atoms in the cell, or 10.1 on each nm². One goes under the face while the others stay on their sites.", "method": "Plane-wave PAW DFT in VASP 6.6.1, with its usual datasets at 450 eV. rev-vdW-DF2 made the structures, from the proposals of the learned potential PET-MAD. RPBE, BEEF-vdW and r²SCAN+rVV10 are single points on those, with all lengths scaled to each one's own lattice. The face is an ideal one, in a small cell with no other defect, and energies are electronic unless they say otherwise. The slab is Ru60, 10.0 Å thick with its lowest 18 atoms held, in a cell of 0.69 nm² by 23.7 Å. Its k-mesh is 3×3 for structures and 4×4 shifted for energies, which are extrapolated from a Gaussian smearing of 0.2 eV, and have a dipole correction. The slab's runs have no spin, and each state was tested for a magnet from one start in rev-vdW-DF2. Against rev-vdW-DF2's, lengths are +0.9% in RPBE, +0.8% in BEEF-vdW, -0.3% in r²SCAN+rVV10. A depth is measured from the surface that a ball of radius 4 Å traces as it rolls over the film's nuclei. An atom is on the face where that is negative, shallow down to 2.15 Å, and deep from there to 4.3 Å.", "search": "PET-MAD relaxed 64 layers on the lone atom's sites, and DFT 3 of them. The layer is the lowest whose atoms all stay apart and on the face. The atom that goes under is PET-MAD's most weakly bound, among those whose removal moves no other by over 0.9 Å, if there are any. PET-MAD relaxed 480 starts of that atom, on the face and under it, and found 78 minima that leave the other atoms on their sites. DFT relaxed the lowest few of each zone. A zone's state is the lowest that ended there. Any structure in which whole planes of the film had slid was set aside, even if lower, since these values are for the unfaulted film. PET-MAD then tried 96 bands between near minima, and 48 pushes of the atom. A top is the highest saddle that DFT converged on the lowest route that was found between two states, and was followed down on both sides. A route may begin at any site on the face whose depth is less than −0.8 Å, since moves along the face are taken to be easier. A lower state or route may exist, and a hop this near the face needn't have the bulk's barrier.", "known_errors": ["Our check against measurements, mostly quoted ones, had only lone atoms in pure metals, with no halogen and only two on a lattice site. It added the interstitials' zero-point energies. For the deepest H's energy against the enthalpy of solution in the bulk, in 14 cases (H), rev-vdW-DF2 was off by a mean 0.11 eV (24% of their mean size), and by 21% in the changes between them, which met our mark. The first figure is 42% in RPBE, 52% in BEEF-vdW and 23% in r²SCAN+rVV10. For the face's state against the deepest, beside the enthalpy of segregation, in 15 cases (C, S, Si and H), rev-vdW-DF2 was off by a mean 0.29 eV (23% of their mean size), and by 56% in the changes between them, which missed our mark. The first figure is 25% in RPBE, 25% in BEEF-vdW and 30% in r²SCAN+rVV10. Those on a lattice site were off by 0.70 eV (50%) and 0.75 eV (79%), against measurements that we had marked beforehand as weak.", "For the barriers against measured ones, most of which are of diffusion in the bulk and were set beside the inner hop's, in 15 cases (C, H, N and O), rev-vdW-DF2 was off by a mean 0.24 eV (18% of their mean size), and by 34% in the changes between them, which missed our mark. The first figure is 17% in RPBE, 19% in BEEF-vdW and 19% in r²SCAN+rVV10.", "In random samples, the differences between a case's states and tops moved by a mean 0.01 eV (1% of their mean size) and at most 0.10 eV, in 174 cases, with two more k-points each way in rev-vdW-DF2. Lone atoms' formation energies then moved by a mean 0.01 eV (1% of their mean size) and at most 0.14 eV, in 171 cases. The Bader charges' grid wasn't tested.", "Our DFT code, a second code with its own datasets, differed on the energies between states and tops by a mean 0.02 eV (1% of their mean size) and at most 0.14 eV, in 122 cases, and in r²SCAN+rVV10 by a mean 0.02 eV (1% of their mean size) and at most 0.15 eV, in 122 cases. It didn't repeat the formation energies.", "On lattice sites, a larger slab moved those differences in rev-vdW-DF2 by a mean 0.11 eV (13% of their mean size) and at most 0.53 eV, in 18 cases, and the formation energies by a mean 0.09 eV (5% of their mean size) and at most 0.59 eV, in 20 cases.", "Between the atoms, a larger slab moved those differences in rev-vdW-DF2 by a mean 0.08 eV (4% of their mean size) and at most 0.37 eV, in 9 cases, and the formation energies by a mean 0.05 eV (4% of their mean size) and at most 0.20 eV, in 9 cases.", "With three times the starts, on the same potential, 1 of 119 states and 1 of 15 tops were new or over 0.05 eV lower."], "states": {"on the face": {"mean_formation_energy_eV": {"from": "½ H2, in the gas", "rev-vdW-DF2": -0.56, "RPBE": -0.42, "BEEF-vdW": -0.37, "r²SCAN+rVV10": -0.65, "range": "0.28 eV, 56% of their mean size", "signs": "agree"}, "in_rev-vdW-DF2": {"depth_Å": -1.41, "height_over_the_clean_face's_outermost_atoms_Å": 0.87, "nearest_neighbours_Å": {"Ru": [1.89, 1.91, 1.91], "H": [2.13]}, "nearest_other_guest_Å": 2.13, "bader_charge_e": -0.2, "largest_move_of_a_film_atom_Å": 0.08, "strain_energy_of_the_film_without_its_guests_on_the_structures_mesh_eV": 0.15, "wavenumbers_cm-1": "582 816 1162", "it_and_its_neighbours_Å": "H 0.00 0.00 0.87; Ru 0.00 1.05 -0.70; Ru 1.37 -1.08 0.08; Ru -1.37 -1.08 0.08; H 0.00 -2.13 0.88; H 2.72 -1.18 1.27; H 2.69 2.43 1.00; H 0.00 2.86 1.19; H -2.72 -1.18 1.27; H -2.69 2.43 1.00"}}, "shallow": {"energy_over_that_on_the_face_eV": {"rev-vdW-DF2": 0.9, "RPBE": 0.82, "BEEF-vdW": 0.82, "r²SCAN+rVV10": 0.92, "range": "0.10 eV, 12% of their mean size", "signs": "agree"}, "in_rev-vdW-DF2": {"depth_Å": 0.86, "height_over_the_clean_face's_outermost_atoms_Å": -1.33, "nearest_neighbours_Å": {"Ru": [1.83, 1.9, 1.9, 1.99, 1.99, 2.0]}, "nearest_other_guest_Å": 3.2, "bader_charge_e": -0.15, "largest_move_of_a_film_atom_Å": 0.13, "strain_energy_of_the_film_without_its_guests_on_the_structures_mesh_eV": 0.31, "wavenumbers_cm-1": "834 906 948", "it_and_its_neighbours_Å": "H 0.00 0.00 -1.33; Ru 0.00 -1.13 0.11; Ru 1.40 1.09 -0.65; Ru -1.41 1.08 -0.65; Ru 1.38 -1.09 -2.26; Ru -1.38 -1.09 -2.26; Ru 0.00 1.07 -3.01; H 1.36 -1.27 1.28; H 1.37 2.37 0.97; H -1.36 -1.28 1.28; H -1.37 2.37 0.97; H 4.06 -1.51 1.21; H 4.06 3.02 1.25"}}, "deep": {"energy_over_that_on_the_face_eV": {"rev-vdW-DF2": 0.82, "RPBE": 0.74, "BEEF-vdW": 0.74, "r²SCAN+rVV10": 0.82, "range": "0.08 eV, 10% of their mean size", "signs": "agree"}, "in_rev-vdW-DF2": {"depth_Å": 3.19, "height_over_the_clean_face's_outermost_atoms_Å": -3.81, "nearest_neighbours_Å": {"Ru": [1.92, 1.93, 1.93, 1.95, 1.95, 1.96]}, "nearest_other_guest_Å": 5.05, "bader_charge_e": -0.17, "largest_move_of_a_film_atom_Å": 0.08, "strain_energy_of_the_film_without_its_guests_on_the_structures_mesh_eV": 0.22, "wavenumbers_cm-1": "829 943 973", "it_and_its_neighbours_Å": "H 0.00 0.00 -3.81; Ru 0.00 -1.09 -5.39; Ru 1.38 1.09 -4.59; Ru -1.38 1.09 -4.59; Ru -1.38 -1.08 -2.96; Ru 1.38 -1.08 -2.96; Ru 0.00 1.10 -2.19; H 0.00 -3.82 1.11; H 0.00 0.66 1.20; H -2.71 -3.61 1.21; H -2.71 0.29 1.00; H 2.71 -3.64 1.20; H 2.71 0.29 1.00"}}}, "barriers": {"rates": "By transition-state theory for one atom, at kT/h over the highest in free energy of the top and the two states, with no tunnelling or count of equivalent paths. Only that atom vibrates, harmonically and as in rev-vdW-DF2, with modes under 50 cm⁻¹ raised to that. At a top it has the two modes across its own motion.", "°C": [200, 300, 400], "from the face to the shallow state": {"route": "PET-MAD's route has 1 saddle.", "inward": {"barrier_eV": {"rev-vdW-DF2": 1.04, "RPBE": 0.96, "BEEF-vdW": 0.96, "r²SCAN+rVV10": 1.06, "range": "0.10 eV, 10% of their mean size"}, "rev-vdW-DF2_zero_point_change_to_the_top_eV": 0.04, "rev-vdW-DF2_prefactor_at_300_°C_per_s": "7.8e+12", "log10_rate_constant_per_s": {"rev-vdW-DF2": [1.4, 3.4, 4.8], "RPBE": [2.2, 4.1, 5.4], "BEEF-vdW": [2.2, 4.1, 5.4], "r²SCAN+rVV10": [1.2, 3.2, 4.7], "range": [1.0, 0.9, 0.7]}}, "outward": {"barrier_eV": {"rev-vdW-DF2": 0.14, "RPBE": 0.14, "BEEF-vdW": 0.14, "r²SCAN+rVV10": 0.14, "range": "0.00 eV, 0% of their mean size"}, "rev-vdW-DF2_zero_point_change_to_the_top_eV": 0.03, "rev-vdW-DF2_prefactor_at_300_°C_per_s": "8.8e+12", "log10_rate_constant_per_s": {"rev-vdW-DF2": [11.1, 11.4, 11.7], "RPBE": [11.1, 11.4, 11.7], "BEEF-vdW": [11.1, 11.4, 11.7], "r²SCAN+rVV10": [11.1, 11.4, 11.7], "range": [0.0, 0.0, 0.0]}}, "top_in_rev-vdW-DF2": {"depth_Å": 0.1, "height_over_the_clean_face's_outermost_atoms_Å": -0.61, "nearest_neighbours_Å": {"Ru": [1.69, 1.72, 1.72]}, "nearest_other_guest_Å": 2.67, "bader_charge_e": -0.2, "largest_move_of_a_film_atom_Å": 0.27, "strain_energy_of_the_film_without_its_guests_on_the_structures_mesh_eV": 0.58, "wavenumbers_cm-1": "1564 1677", "it_and_its_neighbours_Å": "H 0.00 0.00 -0.61; Ru 0.00 -1.52 0.13; Ru -1.45 0.92 -0.68; Ru 1.45 0.92 -0.67; H 1.37 -1.28 1.29; H 1.36 2.17 0.98; H -1.37 -1.28 1.29; H -1.36 2.18 0.98; H -4.06 -1.74 1.21; H -4.06 3.03 1.29"}, "minima_on_its_two_sides_in_rev-vdW-DF2": {"outer": {"is": "on the face", "depth_Å": -1.2, "eV_against_the_top_on_the_structures_mesh": -0.98}, "inner": {"is": "shallow", "depth_Å": 0.83, "eV_against_the_top_on_the_structures_mesh": -0.16}}}, "from the shallow state to the deep state": {"route": "PET-MAD's route has 10 saddles, of which DFT tried the highest 4. DFT tried the tops of 2 routes.", "inward": {"barrier_eV": {"rev-vdW-DF2": 0.65, "RPBE": 0.63, "BEEF-vdW": 0.64, "r²SCAN+rVV10": 0.67, "range": "0.04 eV, 6% of their mean size"}, "rev-vdW-DF2_zero_point_change_to_the_top_eV": 0.06, "rev-vdW-DF2_prefactor_at_300_°C_per_s": "8.7e+12", "log10_rate_constant_per_s": {"rev-vdW-DF2": [5.4, 6.7, 7.7], "RPBE": [5.6, 6.9, 7.8], "BEEF-vdW": [5.5, 6.8, 7.7], "r²SCAN+rVV10": [5.2, 6.5, 7.5], "range": [0.4, 0.4, 0.3]}}, "outward": {"barrier_eV": {"rev-vdW-DF2": 0.74, "RPBE": 0.71, "BEEF-vdW": 0.72, "r²SCAN+rVV10": 0.77, "range": "0.06 eV, 8% of their mean size"}, "rev-vdW-DF2_zero_point_change_to_the_top_eV": 0.05, "rev-vdW-DF2_prefactor_at_300_°C_per_s": "8.8e+12", "log10_rate_constant_per_s": {"rev-vdW-DF2": [4.5, 6.0, 7.1], "RPBE": [4.8, 6.2, 7.2], "BEEF-vdW": [4.7, 6.2, 7.2], "r²SCAN+rVV10": [4.1, 5.7, 6.8], "range": [0.7, 0.5, 0.4]}}, "top_in_rev-vdW-DF2": {"depth_Å": 1.98, "height_over_the_clean_face's_outermost_atoms_Å": -2.41, "nearest_neighbours_Å": {"Ru": [1.67, 1.67, 1.68]}, "nearest_other_guest_Å": 4.01, "bader_charge_e": -0.19, "largest_move_of_a_film_atom_Å": 0.14, "strain_energy_of_the_film_without_its_guests_on_the_structures_mesh_eV": 0.49, "wavenumbers_cm-1": "1778 1801", "it_and_its_neighbours_Å": "H 0.00 0.00 -2.41; Ru 1.47 0.77 -2.20; Ru -1.47 0.77 -2.20; Ru 0.00 -1.56 -3.03; H 1.33 1.02 1.23; H 1.37 4.20 1.01; H -1.34 1.02 1.23; H -1.37 4.20 1.01; H 4.06 1.61 0.94; H 4.06 -3.86 1.24"}, "minima_on_its_two_sides_in_rev-vdW-DF2": {"outer": {"is": "with a further guest on another site", "depth_Å": 0.89, "eV_against_the_top_on_the_structures_mesh": -0.67}, "inner": {"is": "with a further guest on another site", "depth_Å": 2.64, "eV_against_the_top_on_the_structures_mesh": -0.27}}}}, "run_times": ["rev-vdW-DF2 single points on a crystal at several volumes in VASP (2 atoms): 370 s on 16 vCPUs (AMD EPYC).", "RPBE single points on a crystal at several volumes in VASP (2 atoms): 45 s on 16 vCPUs (AMD EPYC).", "BEEF-vdW single points on a crystal at several volumes in VASP (2 atoms): 384 s on 16 vCPUs (AMD EPYC).", "r²SCAN+rVV10 single points on a crystal at several volumes in VASP (2 atoms): 132 s on 16 vCPUs (AMD EPYC).", "a search with the learned potential PET-MAD, 9 runs (60 to 67 atoms): 19 to 2,612 s each on 16 vCPUs (AMD EPYC, Intel Xeon).", "rev-vdW-DF2 relaxation of a slab in VASP, with the learned potential PET-MAD choosing the steps, 24 runs (60 to 67 atoms): 1,422 to 5,366 s each on 16 vCPUs (AMD EPYC, Intel Xeon).", "rev-vdW-DF2 single point on a slab in VASP, with Bader's charges by critic2, 10 runs (60 to 67 atoms): 784 to 1,848 s each on 16 vCPUs (AMD EPYC, Intel Xeon).", "RPBE, BEEF-vdW and r²SCAN+rVV10 single points on a slab in VASP, 6 runs (60 to 67 atoms): 2,669 to 5,924 s each on 16 vCPUs (AMD EPYC, Intel Xeon).", "rev-vdW-DF2 test for spin in VASP (60 atoms): 1,815 s on 16 vCPUs (AMD EPYC).", "rev-vdW-DF2 test for spin, force constants of a guest, and single point without it in VASP, 5 runs (67 atoms): 3,634 to 5,561 s each on 16 vCPUs (AMD EPYC, Intel Xeon).", "rev-vdW-DF2 search for a saddle in VASP, with the learned potential PET-MAD choosing the steps, 6 runs (67 atoms): 2,990 to 4,596 s each on 16 vCPUs (AMD EPYC, Intel Xeon).", "rev-vdW-DF2 relaxations from a saddle's two sides in VASP, with the learned potential PET-MAD choosing the steps, 2 runs (67 atoms): 4,597 to 7,132 s each on 16 vCPUs (AMD EPYC).", "rev-vdW-DF2 band between two minima in VASP, with the learned potential PET-MAD choosing the steps (67 atoms): 11,643 s on 32 vCPUs (AMD EPYC).", "rev-vdW-DF2 relaxation of a molecule, and its single points in four functionals, in VASP (2 atoms): 132 s on 16 vCPUs (AMD EPYC)."]}